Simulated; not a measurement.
{"formula": "LiCrGe2O6", "space_group": "P2_1/c", "property": "relaxed structure and ground state", "method": {"name": "r²SCANh", "program": "dft", "in_general": "The crystal is relaxed with density functional theory in a plane-wave PAW code, using r²SCANh, a hybrid of r²SCAN with a tenth of exact exchange, with spin. DFT starts from a learned potential's guess (PET-MAD or PET-OMat) where that lies near the starting structure, and from the starting structure too where the guess goes far. A few collinear magnetic orders are tried wherever a moment survives, and the relaxation keeps the starting symmetry unless such an order lowers it. All this is at 0 K, for perfectly ordered crystals, without zero-point energy, spin–orbit coupling, a Hubbard U or long-range dispersion forces. Here r²SCAN relaxes each crystal first and searches its magnetic orders. r²SCANh then relaxes it again on a coarser k-mesh, and its energy is corrected to the usual mesh by the change that r²SCAN shows between the two. That leaves an error of about 2 meV per atom in an insulator, and up to 20 in a metal. Where both functionals give a crystal no moments and a gap of over 0.15 eV, and r²SCAN shows that the coarser mesh displaces its structure, that is corrected in the same way."}, "values": {"volume_Å3_per_atom": 10.75, "density_g_per_cm3": 4.64, "formation_energy_eV_per_atom": -2.094, "band_gap_eV": 4.12, "least_direct_gap_eV": 4.24, "magnetic_order": "ferromagnetic", "net_spin_moment_μB_per_formula_unit": 3.0, "largest_atomic_spin_moment_μB": 2.39}, "structure": {"cell": {"a": 9.499, "b": 8.715, "c": 5.333, "beta": 102.99}, "sites": [["Li", "4e", 0.2438, 0.0093, 0.4614], ["Cr", "4e", 0.2486, 0.6594, 0.4599], ["Ge", "4e", 0.0547, 0.1587, 0.8255], ["Ge", "4e", 0.4527, 0.1558, 0.2288], ["O", "4e", 0.1125, 0.1873, 0.1592], ["O", "4e", 0.1327, 0.5053, 0.2437], ["O", "4e", 0.1358, 0.6681, 0.74], ["O", "4e", 0.3577, 0.6672, 0.1828], ["O", "4e", 0.3824, 0.2077, 0.4946], ["O", "4e", 0.3848, 0.5251, 0.6697]], "relaxed_in": "r²SCANh", "starting_structure": "a measured one from the Crystallography Open Database", "before_relaxation": {"space_group": "P2_1/c", "cell": {"a": 9.52, "b": 8.719, "c": 5.341, "beta": 103.15}, "sites": [["Li", "4e", 0.2429, 0.0141, 0.4639], ["Cr", "4e", 0.2487, 0.6599, 0.4614], ["Ge", "4e", 0.0542, 0.1584, 0.8246], ["Ge", "4e", 0.4532, 0.1556, 0.2266], ["O", "4e", 0.1129, 0.1891, 0.1577], ["O", "4e", 0.1308, 0.5072, 0.2447], ["O", "4e", 0.1359, 0.6679, 0.7409], ["O", "4e", 0.3573, 0.6675, 0.1841], ["O", "4e", 0.3824, 0.2094, 0.4903], ["O", "4e", 0.3858, 0.5259, 0.6688]]}}, "measured": ["Measured at 295 K: a = 9.520 Å, b = 8.719 Å, c = 5.341 Å and β = 103.15° (Redhammer et al., Acta Crystallographica C, 2008; COD 2016855). The relaxed volume is 0.3% smaller. In the measured cell, the relaxed fractional coordinates put every atom within 0.05 Å of its measured place."], "notes_on_the_results": {"notes": ["Relaxed LiCrGe₂O₆: space group P2_1/c, 40 atoms in the primitive cell, 10.75 Å³ per atom, 4.64 g/cm³", "Neighbours: Li has 6 O at 2.03 to 2.38 Å [LiO₆ octahedron, uneven bonds, angles 74 to 114°]. Cr has 6 O at 1.91 to 2.05 Å [CrO₆ octahedron, angles 80 to 98°]. Ge1 and Ge2 have 4 O at 1.71 to 1.77 Å [GeO₄ tetrahedron, angles 101 to 118°]. O1 and O5 have 2 Ge at 1.74 to 1.76 Å (124 to 127° apart) and 1 Li at 2.16 to 2.38 Å. O2 has 1 Ge at 1.71 Å, 1 Cr at 1.94 Å and 1 Li at 2.03 Å. O3 and O4 have 1 Ge at 1.76 to 1.77 Å, 2 Cr at 1.99 to 2.05 Å and 1 Li at 2.07 to 2.09 Å. O6 has 1 Ge at 1.71 Å, 1 Cr at 1.91 Å (Ge–O–Cr 149°) and 1 Li at 2.29 Å. The shortest Li–Ge distance is 2.87 Å, Li–Cr 3.03 Å, Cr–Cr 3.10 Å, Ge–Ge 3.11 Å and Cr–Ge 3.22 Å.", "Formation energy: −2.094 eV per atom, from bcc Li (space group Im-3m), antiferromagnetic bcc Cr (space group Im-3m), Ge (space group Fd-3m) and O₂ molecules.", "Magnetism: undecided, since r²SCANh can't rank its best parallel and opposed orders. The results here are for the one that is ferromagnetic, with a net moment of 3.00 μB per formula unit (μ₀M = 0.325 T). The moments within atomic spheres, whose radii are about 0.4 of each atom's shortest bond and so grow with it, are Cr 2.39 μB. r²SCAN searched the magnetic orders from 15 collinear starts, and its best with opposed spins was then relaxed in r²SCANh, as were parallel spins. In r²SCANh it lies 0.3 meV per Cr below them, which is too little to rank them. In r²SCAN itself, the best order with opposed spins lies 0.4 meV per Cr below parallel spins.", "r²SCAN had relaxed the crystal to 10.83 Å³ per atom.", "Band gap (r²SCANh): 4.12 eV, indirect, from a point near k = (0.5, 0.42, 0) to a point near k = (0.37, 0.01, −0.4). Both edges belong to the majority spin. The least direct gap within one spin is 4.24 eV, at a point near k = (0.37, 0.01, −0.4). On this structure r²SCAN's gap is 2.73 eV, and its least direct gap within one spin is 2.80 eV. Here k is in the reciprocal axes of the conventional cell."]}, "run_times": {"this_calculation": ["r²SCAN single point, 25 runs (spin-polarised): from 7 s (40 atoms, 16 k-points, light settings) to 1.8 min (80 atoms, 60 k-points) on 16 vCPUs, summing to 15 min.", "r²SCAN single point, 2 runs (40 atoms): 13 s (16 k-points, light settings) and 26 s (8 k-points, spin-polarised) on 4 vCPUs.", "r²SCAN relaxation, 2 runs (spin-polarised): 38 s (40 atoms, 24 k-points, 6 steps) and 6.2 min (80 atoms, 60 k-points, 5 steps) on 16 vCPUs (Intel Xeon).", "r²SCANh single point (40 atoms, 8 k-points, spin-polarised): 50 s on 16 vCPUs (AMD EPYC).", "r²SCANh single point (80 atoms, 4 k-points, spin-polarised): 61 s on 32 vCPUs (AMD EPYC).", "PBEsol+U single point (40 atoms, 6 k-points, spin-polarised): 16 s on 4 vCPUs (Intel Xeon).", "PBEsol+U single point (80 atoms, 6 k-points, spin-polarised): 17 s on 16 vCPUs (AMD EPYC).", "r²SCANh single point (40 atoms, 8 k-points, spin-polarised): 6.3 min on 16 vCPUs (AMD EPYC).", "r²SCANh single point (80 atoms, 4 k-points, spin-polarised): 9.8 min on 32 vCPUs (Intel Xeon).", "r²SCANh relaxation (80 atoms, 4 k-points, spin-polarised, 5 steps): 1.9 min on 32 vCPUs (AMD EPYC).", "r²SCANh relaxation (40 atoms, 8 k-points, spin-polarised, 5 steps): 2.2 min on 16 vCPUs (AMD EPYC).", "r²SCAN single point with band energies, 3 runs (40 atoms, 96 k-points, spin-polarised): from 47 s (bands at 23 k-points) to 3.4 min (bands at 44 k-points) on 16 vCPUs (Intel Xeon), summing to 6.0 min.", "r²SCANh single point with band energies (40 atoms, 20 k-points, bands at 2 k-points, spin-polarised): 6.1 min on 16 vCPUs (Intel Xeon).", "Together these used 19 vCPU-hours."]}}